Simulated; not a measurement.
{"formula": "Sr2GaTaO6", "space_group": "C2/m", "property": "band gap under pressure", "method": {"name": "r²SCAN, from cells of slightly less and more volume with the shape and atoms relaxed, at 0 K", "program": "dft", "known_error": "In our tests of r²SCAN on nine mostly stiff crystals without moments, the gap's dE/d ln V was on average 1.0 eV from the measured one and its dE/dP 7 meV per GPa, though a soft crystal's error per GPa can be many times that."}, "notes": ["The slopes leave out spin–orbit coupling, which can change them.", "The remaining notes are on the crystal's structure and ground state.", "In a wide-gap oxide of Ti, V, Nb, Ta, Mo or W, the gap in r²SCAN is typically 0 to 15% below the measured edge of absorption, by our tests."], "caution": "Some of these results are doubtful; see the notes after them.", "structure": {"cell": {"a": 9.651, "b": 5.574, "c": 5.592, "beta": 125.39}, "sites": [["Sr", "4i", 0.2503, 0, 0.7515], ["Ga", "2a", 0, 0, 0], ["Ta", "2d", 0, 0.5, 0.5], ["O", "4i", 0.25, 0, 0.2885], ["O", "8j", 0.0197, 0.25, 0.7695]], "relaxed_in": "r²SCAN", "starting_structure": "a calculated one from the Alexandria database"}, "values": {"gap_slope_with_pressure_meV_per_GPa": 16.6, "gap_slope_with_log_volume_eV": -3.0, "least_direct_gap_slope_with_log_volume_eV": -3.01, "hydrostatic_bulk_modulus_GPa": 180}, "ground_state": {"method": "r²SCAN", "program": "dft", "energy_above_hull_meV_per_atom": 0, "band_gap_eV": 4.6, "band_gap_with_spin_orbit_eV": 4.51, "magnetic_order": "none"}, "notes_on_the_results": {"notes": ["With 2% less and more volume (steps of 0.02 in ln V), and the shape and atoms relaxed, the pressure changes by +3.77 and −3.45 GPa, which is a bulk modulus of 180 GPa. Each 1% of volume changes a by 0.34%, b by 0.34% and c by 0.30%, and the angles too.", "The r²SCAN gap changes by +61 meV when squeezed and by −60 meV when stretched, so dE/d ln V is −3.00 eV and dE/dP is 16.6 meV per GPa.", "The gap stays direct, so the least direct gap has nearly the same slope.", "Its elastic constants didn't settle whether the structure is mechanically stable, and these results are for it with its symmetry kept."]}, "run_times": {"this_property": ["r²SCAN relaxation in a fixed cell, 7 runs (10 atoms, 300 k-points): from 6 s (1 step) to 20 s (4 steps) on 16 vCPUs (Intel Xeon), summing to 89 s.", "r²SCAN single point with band energies, 3 runs (10 atoms, 4×4×4 k-mesh): from 23 s (bands at 67 k-points) to 24 s (bands at 73 k-points) on 4 vCPUs (Intel Xeon), summing to 70 s.", "Together these used 28 vCPU-minutes."]}}